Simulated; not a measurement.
{"formula": "C19H13Br2N3O2", "space_group": "C2/c", "property": "orbital make-up of the electronic states", "method": {"name": "r²SCAN+rVV10, with Löwdin's projections of the states", "program": "our DFT code", "known_error": "In our tests on 61 crystals, our DFT code and VASP agreed within 0.05 eV on a centre and 1 point on a share nine times in ten, but another choice of orbitals often changes a share by 10 to 60% of itself, and typically moves a centre by 0.1 eV, or by 0.3 for an early metal's d and 0.7 for a metal's p."}, "notes": ["Our DFT code projects the states on free atoms' orbitals, made orthogonal by Löwdin's method, and our own script averages over energy, so counts and shares are approximate.", "A shell's centre is the mean energy of the middle 80% of its filled states, over all its element's atoms, and its marks are the means around their 10% and 90% points. Its count includes its share of the bonds, so a formally empty shell has one too.", "Energies are from the valence-band top, and states are counted down to −12 eV. A shell may have gaps between its marks, so its centre is a mean and needn't be a level. Weight in a distant band can pull a mark far out, and the centre too.", "The shares of the highest filled and the lowest empty state are means over any states that are degenerate with them. Those within 0.3 eV can differ, since a flatter band nearby can outweigh that state.", "The rest of the states lies in shells that aren't named, such as most elements' outer s, or in no orbital, as between the atoms.", "These states are calculated without spin–orbit coupling, which would split Br 4p.", "The remaining notes are on the crystal's structure and ground state.", "In a crystal of molecules, the gap in r²SCAN+rVV10 was typically 35 to 45% narrower than by G₀W₀ in our tests."], "caution": "Some of these results are doubtful; see the notes after them.", "structure": {"cell": {"a": 9.447, "b": 22.469, "c": 8.64, "beta": 107.87}, "sites": [["C", "4e", 0, 0.1611, 0.25], ["C", "8f", 0.0489, 0.3972, 0.536], ["C", "8f", 0.0661, 0.3398, 0.486], ["C", "8f", 0.0792, 0.0681, 0.1731], ["C", "8f", 0.0817, 0.13, 0.1681], ["C", "8f", 0.1316, 0.4431, 0.4992], ["C", "8f", 0.1677, 0.0331, 0.088], ["C", "8f", 0.1655, 0.327, 0.4011], ["C", "8f", 0.229, 0.4314, 0.4094], ["C", "8f", 0.2458, 0.373, 0.3617], ["H", "4e", 0, 0.2093, 0.25], ["H", "8f", 0.0318, 0.4066, 0.9015], ["H", "8f", 0.1203, 0.488, 0.5383], ["H", "8f", 0.1477, 0.1522, 0.1026], ["H", "8f", 0.1483, 0.0349, 0.7309], ["H", "8f", 0.1791, 0.282, 0.3628], ["H", "8f", 0.1792, 0.1361, 0.7086], ["O", "8f", 0.2135, 0.0561, 0.9831], ["N", "4e", 0, 0.0377, 0.25], ["N", "8f", 0.1902, 0.0242, 0.6391], ["Br", "8f", 0.0572, 0.2783, 0.9746]], "relaxed_in": "r²SCAN+rVV10", "starting_structure": "a measured one from the Crystallography Open Database"}, "values": {"filled_shells": {"C 2p": {"electrons_per_atom": 2.7, "centre_eV": -5.18, "lower_mark_eV": -9.9, "upper_mark_eV": -1.2}, "H 1s": {"electrons_per_atom": 0.7, "centre_eV": -6.33, "lower_mark_eV": -10.2, "upper_mark_eV": -3.6}, "O 2p": {"electrons_per_atom": 4.7, "centre_eV": -3.34, "lower_mark_eV": -6.8, "upper_mark_eV": -0.9}, "N 2p": {"electrons_per_atom": 3.6, "centre_eV": -5.45, "lower_mark_eV": -10.2, "upper_mark_eV": -1.1}, "Br 4p": {"electrons_per_atom": 5.1, "centre_eV": -2.53, "lower_mark_eV": -5.6, "upper_mark_eV": -1.1}}, "shares_within_0.3_eV_of_the_valence_band_top_percent": {"C 2p": 58, "Br 4p": 16, "N 2p": 16, "O 2p": 8, "the rest": 1}, "shares_within_0.3_eV_of_the_conduction_band_bottom_percent": {"C 2p": 68, "N 2p": 17, "O 2p": 10, "Br 4p": 1, "the rest": 4}, "shares_of_the_highest_filled_state_percent": {"C 2p": 57, "Br 4p": 19, "N 2p": 18, "O 2p": 6, "the rest": 1}, "shares_of_the_lowest_empty_state_percent": {"C 2p": 82, "O 2p": 10, "N 2p": 2, "Br 4p": 1, "the rest": 4}}, "ground_state": {"method": "r²SCAN+rVV10", "program": "our DFT code", "energy_above_hull_meV_per_atom": 280, "magnetic_order": "none"}, "notes_on_the_results": {"notes": ["What a shell has below the lowest energy that is counted, as in the 2s bands of N, O and F, is left out, so its count can be short. That limit may run through a band here, so the marks and centres of H 1s and N 2p may depend on it."]}, "run_times": {"this_property": ["Our DFT code, r²SCAN+rVV10 single point with density of states (78 atoms, 3×3×3 k-mesh, 7×7×7 k-mesh for the density of states): 2.3 min on 16 vCPUs (AMD EPYC)."]}}